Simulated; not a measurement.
{"formula": "KCoTaS3", "space_group": "P2_1/m", "property": "Bader charges", "method": {"name": "r²SCAN, with Bader's analysis of the density", "program": "our DFT code", "known_error": "In our tests on over 100 crystals, our DFT code's and VASP's mean charges of an element differed by 0.01 e in the median, and by about 0.3 e at most, in perchlorates, where our DFT code's match a calculation with all the electrons."}, "notes": ["Sites are numbered by element in the order of the structure's list, and are given only where an element's atoms differ by 0.05 e or more.", "A Bader charge is not an oxidation state: in a salt it's usually smaller, and in an alloy it also counts how the atoms share the space.", "Our own script averages the atoms' charges, and gives any maximum of the density on a bond between two like atoms of a non-metal or metalloid to those atoms.", "Electrons between the atoms, as in an electride, count as an atom's unless the density has a maximum there.", "The values leave out spin–orbit coupling.", "The remaining notes are on the crystal's structure and ground state.", "Without a U, r²SCAN can turn an insulating sulfide or selenide with moments into a metal, as r²SCAN did GaV₄S₈ in our tests, though most such metals had no gap in HSE06 either.", "r²SCAN can give a metal moments that are too large, or that the real one lacks, and can choose the wrong order.", "r²SCAN puts the magnetic metals Cr, Fe and Co too low in energy beside many of their compounds, so this crystal's energy above the hull may be too high."], "caution": "The crystal's structure or ground state is in some doubt; see the notes after the results.", "structure": {"cell": {"a": 8.371, "b": 3.515, "c": 9.143, "beta": 114.48}, "sites": [["K", "2e", 0.2371, 0.25, 0.2568], ["Co", "2e", 0.085, 0.25, 0.6055], ["Ta", "2e", 0.6995, 0.25, 0.173], ["S", "2e", 0.1116, 0.25, 0.8598], ["S", "2e", 0.5327, 0.25, 0.8623], ["S", "2e", 0.7805, 0.25, 0.4565]], "relaxed_in": "r²SCAN", "starting_structure": "a calculated one from the Alexandria database"}, "values": {"mean_charges_e": {"K": 0.82, "Co": 0.43, "Ta": 1.96, "S": -1.07}, "charges_of_unlike_sites_e": {"S1": -1.08, "S2": -1.14, "S3": -0.99}, "mean_basin_volumes_Å3": {"K": 20.4, "Co": 11.5, "Ta": 12.4, "S": 25.7}}, "ground_state": {"method": "r²SCAN", "program": "our DFT code", "energy_above_hull_meV_per_atom": 18, "magnetic_order": "ferromagnetic", "kind_of_order_is_decided_in_this_method": false}, "notes_on_the_results": {"notes": ["The remaining notes are on the crystal's structure and ground state.", "The magnetic order is undecided, since the lowest states are too close to rank with confidence."]}, "run_times": {"this_property": ["Our DFT code, r²SCAN single point with Bader charges (12 atoms, 400 k-points, spin-polarised): 56 s on 16 vCPUs (Intel Xeon)."]}}